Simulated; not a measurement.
{"formula": "Mn6AlSi", "space_group": "P4/mmm", "property": "orbital make-up of the electronic states", "method": {"name": "r²SCAN, with Löwdin's projections of the states", "program": "our DFT code", "known_error": "In our tests on 61 crystals, our DFT code and VASP agreed within 0.05 eV on a centre and 1 point on a share nine times in ten, but another choice of orbitals often changes a share by 10 to 60% of itself, and typically moves a centre by 0.1 eV, or by 0.3 for an early metal's d and 0.7 for a metal's p."}, "notes": ["Our DFT code projects the states on free atoms' orbitals, made orthogonal by Löwdin's method, and our own script averages over energy, so counts and shares are approximate.", "A shell's centre is the mean energy of the middle 80% of its filled states, over all its element's atoms, and its marks are the means around their 10% and 90% points. Its count includes its share of the bonds, so a formally empty shell has one too.", "Energies are from the Fermi level, and states are counted down to −12 eV, or −17 for Al 3p and Si 3p. A shell may have gaps between its marks, so its centre is a mean and needn't be a level. Weight in a distant band can pull a mark far out, and the centre too.", "Densities of states are of both spins, and are converged to about 5%, except beside narrow peaks and in dips. Those at the Fermi level are averaged over about 0.1 eV, so beside a steep edge they take in its tail.", "The rest of the states lies in shells that aren't named, such as most elements' outer s, or in no orbital, as between the atoms. Most metals' empty p shells aren't projected on, so their neighbours' counts and shares take in part of that weight.", "The remaining notes are on the crystal's structure and ground state.", "r²SCAN can give a metal moments that are too large, or that the real one lacks, and can choose the wrong order.", "r²SCAN's large moments on Mn made several metals' volumes over 5% too large in our tests."], "caution": "The crystal's structure or ground state is in some doubt; see the notes after the results.", "structure": {"cell": {"a": 3.766, "c": 7.148}, "sites": [["Mn", "1a", 0, 0, 0], ["Mn", "1d", 0.5, 0.5, 0.5], ["Mn", "4i", 0, 0.5, 0.2425], ["Al", "1b", 0, 0, 0.5], ["Si", "1c", 0.5, 0.5, 0]], "relaxed_in": "r²SCAN", "starting_structure": "a calculated one from the Open Quantum Materials Database"}, "values": {"filled_shells": {"Mn 3d": {"electrons_per_atom": 5.8, "centre_eV": -2.68, "lower_mark_eV": -4.6, "upper_mark_eV": -0.8}, "Al 3p": {"electrons_per_atom": 2.8, "centre_eV": -3.37, "lower_mark_eV": -6.2, "upper_mark_eV": -0.8}, "Si 3p": {"electrons_per_atom": 3.4, "centre_eV": -4.24, "lower_mark_eV": -6.4, "upper_mark_eV": -1.2}}, "states_at_the_fermi_level_per_eV_per_atom": 0.55, "mean_states_per_eV_per_atom_in_ranges_from_the_fermi_level": {"−1.5 to 0 eV": 0.75, "−0.3 to 0 eV": 0.55, "0 to 0.3 eV": 0.46, "0 to 1.5 eV": 0.74}, "shares_at_the_fermi_level_percent": {"Mn 3d": 85, "Al 3p": 4, "Si 3p": 2, "the rest": 9}, "states_at_the_fermi_level_per_eV_per_atom_of_its_element": {"Mn 3d": 0.62, "Al 3p": 0.17, "Si 3p": 0.097}}, "ground_state": {"method": "r²SCAN", "program": "our DFT code", "energy_above_hull_meV_per_atom": 1, "magnetic_order": "ferrimagnetic"}, "notes_on_the_results": {"notes": ["Within 1.5 eV of the Fermi level the density of states, per eV and atom and averaged over about 0.1 eV, is highest (1.46) at the upper end of that range. Within 1.5 eV of the Fermi level it is lowest (0.43) at +0.20 eV.", "The remaining notes are on the crystal's structure and ground state.", "The crystal's relaxation moved far from the starting structure."]}, "run_times": {"this_property": ["Our DFT code, r²SCAN single point with density of states (8 atoms, 500 k-points, 2,601-point k-mesh for the density of states, spin-polarised): 24 s on 16 vCPUs (AMD EPYC)."]}}